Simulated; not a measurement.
{"material": "amorphous Al₀.₇Ti₀.₃O₁.₆₅ on monolayer WS₂", "family": "amorphous insulators on monolayer channels", "design": {"channel": "WS2", "host": "Al", "guest": "Ti", "share": 0.3, "nitrogen": 0}, "what": "one periodic stack of amorphous Al₀.₇Ti₀.₃O₁.₆₅ and monolayer WS₂, with two interfaces", "formula": "Al34Ti15W12H8O85S24", "method": "A stack is periodic, with one perfect trigonal prismatic sheet of 12 formula units between the two faces of a film of the insulator. The film was melted and quenched alone by the learned potential PET-MAD, with every mass set to 25 u, and four hydrogens on each face, which extra anions balance (two H₂O in an oxide). Restraints kept it within 21 Å, the anions apart, and each hydrogen on an anion near its face. That potential, with D3's dispersion, laid the sheet on the film and set the stack's height. Then r²SCAN+rVV10 relaxed its atoms for up to about eight steps at Γ, and r²SCAN at one other k-point lined up the sheet and the film's middle by the potentials at their atoms. The insulator's edges are medians over 6 cells of the glass alone, which PET-MAD quenched and r²SCAN relaxed. They are from PBE0 with 1/ε∞ of exact exchange, in one snapshot of PET-MAD's zero-point and 300 K vibrations. The sheet is cut from the 2H crystal, as r²SCAN+rVV10 relaxes that. Its edges are the free sheet's in HSE06, each moved as spin–orbit coupling moves r²SCAN's. The code is our DFT code, but for the crystal, the spin–orbit shifts and the glass's ε∞, which are VASP's.", "check_against_measurements": {"summary": "This method failed its check, against 20 barriers for holes by photoemission on MoS₂ and WS₂ of one or more layers. A change of insulator was 1.31 eV off (root mean square), where 0.5 was allowed and predicting no change gives 1.28. The values were 1.0 eV off, and the worst, one each of TiO₂ and ZnO, 2.5 eV. Three changes of channel on silica were 0.95 eV off, against 0.57. Six conduction edges by internal photoemission were from 0.4 eV too low to 1.4 eV too high. These figures are from before hydrogen was tethered to the anions in the melt. The channel's gap, which the barrier for electrons subtracts, is unchecked, as are the density, the permittivity and the bonds.", "properties": {}}, "caveats": ["The barriers rest on the dipoles of the film's faces, which the potential and the assumed amount of hydrogen set, and the standard errors leave that out. The potential feels no long-range field, and nothing keeps a film unpolarised. So a stack's barriers are for the film's middle, between faces whose own can differ by 2 eV. An insulator that is grown on a sheet may meet it quite differently, and its screening of the sheet's gap isn't included.", "A stack has a gap if r²SCAN gives it over 0.3 eV at its one k-point. The others are averaged in, and the mean is unsound if they are the majority.", "By our own rule, a cell is partly crystallised if its cations' strongest Bragg peak is over half a perfect crystal's. Glassy ones have 0.15 to 0.4 of it, and some lie between.", "The hybrid's gaps of these glasses can miss those of real films by about 2 eV either way. Silica's is 9.9 eV against a measured 8.9 (Afanas'ev and Stesmans, 2000).", "The quick quench leaves defects in some films, such as molecules of water, or silicon with under four anions."], "against_photoemission": "This very pair wasn't compared. In the check's Al₂O₃ on monolayer WS₂, the barrier for holes is 0.32 eV above one group's measured value. This design may miss by another amount.", "this_stack": {"electron_barrier_ev": 0.562, "hole_barrier_ev": 3.413, "r2scan_gap_at_one_k_point_ev": 1.497}, "mean_of_all_stacks": {"electron_barrier_ev": 0.918, "hole_barrier_ev": 3.051, "percent_with_a_gap": 100.0}, "partly_crystallised": false, "strongest_bragg_peak_of_the_cations": 0.195, "closest_pair_across_without_hydrogen": {"atoms": "S–O", "angstrom": 2.85}, "hydrogens_on_no_anion": 0, "oxygens_with_two_or_more_hydrogens": 0, "quench_ps": 15.3, "structure_from_learned_potential": {"lattice_angstrom": [[10.97, 0.0, 0.0], [-5.485, 9.5, 0.0], [0.0, 0.0, 25.872]], "sites_fractional": [["W", 0.1956, 0.6845, 0.0585], ["S", 0.8612, 0.3526, 0.9985], ["S", 0.8607, 0.35, 0.1189], ["W", 0.3616, 0.0179, 0.0586], ["S", 0.0272, 0.6838, 0.999], ["S", 0.0299, 0.6858, 0.1195], ["W", 0.1943, 0.1846, 0.0586], ["S", 0.8603, 0.8496, 0.9988], ["S", 0.8624, 0.8527, 0.1193], ["W", 0.361, 0.5177, 0.0586], ["S", 0.0275, 0.1843, 0.9981], ["S", 0.0275, 0.1848, 0.1187], ["W", 0.5275, 0.8507, 0.0585], ["S", 0.1945, 0.5176, 0.9977], ["S", 0.1942, 0.5179, 0.1186], ["W", 0.5279, 0.3512, 0.0594], ["S", 0.1945, 0.0175, 0.9983], ["S", 0.1948, 0.0183, 0.1187], ["W", 0.6945, 0.6848, 0.0599], ["S", 0.3624, 0.3512, 0.9985], ["S", 0.3604, 0.3511, 0.1193], ["W", 0.8607, 0.0177, 0.0587], ["S", 0.5293, 0.6838, 0.9986], ["S", 0.5266, 0.6846, 0.1195], ["W", 0.6943, 0.1843, 0.0584], ["S", 0.3614, 0.8515, 0.9979], ["S", 0.361, 0.8513, 0.1188], ["W", 0.862, 0.5179, 0.0601], ["S", 0.5277, 0.1857, 0.9983], ["S", 0.5284, 0.1846, 0.119], ["W", 0.028, 0.8515, 0.0589], ["S", 0.6969, 0.519, 0.0012], ["S", 0.6943, 0.5178, 0.1204], ["W", 0.0279, 0.3513, 0.0584], ["S", 0.6943, 0.0174, 0.9981], ["S", 0.694, 0.0182, 0.1189], ["O", 0.7911, 0.8277, 0.3551], ["O", 0.705, 0.4268, 0.5635], ["Al", 0.1691, 0.8772, 0.3196], ["O", 0.3276, 0.5422, 0.6252], ["Al", 0.8602, 0.7168, 0.3637], ["O", 0.495, 0.6252, 0.5427], ["O", 0.6265, 0.5353, 0.4861], ["O", 0.3244, 0.445, 0.4676], ["O", 0.1086, 0.6109, 0.4087], ["Al", 0.8692, 0.6829, 0.8185], ["O", 0.0818, 0.346, 0.4133], ["O", 0.5327, 0.7669, 0.6528], ["O", 0.9281, 0.5677, 0.497], ["Al", 0.9014, 0.683, 0.2552], ["Ti", 0.037, 0.712, 0.443], ["O", 0.1645, 0.1444, 0.5005], ["Al", 0.7911, 0.7099, 0.4801], ["O", 0.9288, 0.794, 0.6817], ["O", 0.8481, 0.5111, 0.2335], ["Al", 0.441, 0.1099, 0.2699], ["Al", 0.6986, 0.9171, 0.6695], ["Ti", 0.9221, 0.8003, 0.6105], ["O", 0.7391, 0.0876, 0.6767], ["O", 0.2909, 0.8174, 0.3383], ["O", 0.5327, 0.4853, 0.6315], ["O", 0.4385, 0.2959, 0.4339], ["O", 0.4194, 0.3359, 0.5452], ["Ti", 0.1183, 0.6565, 0.5451], ["Ti", 0.1454, 0.404, 0.6185], ["Ti", 0.3608, 0.8241, 0.8155], ["Al", 0.3759, 0.3865, 0.7637], ["O", 0.7799, 0.2479, 0.568], ["O", 0.2114, 0.8259, 0.7892], ["O", 0.7293, 0.2966, 0.8377], ["Ti", 0.5748, 0.4983, 0.5566], ["O", 0.5897, 0.9025, 0.3795], ["Al", 0.9697, 0.548, 0.6488], ["Ti", 0.097, 0.7984, 0.7344], ["O", 0.2947, 0.5615, 0.3625], ["O", 0.0618, 0.2611, 0.5694], ["O", 0.9657, 0.8496, 0.4642], ["O", 0.0476, 0.4412, 0.845], ["O", 0.5985, 0.8941, 0.56], ["Al", 0.0464, 0.2608, 0.7396], ["O", 0.5508, 0.8274, 0.8006], ["O", 0.1723, 0.098, 0.4019], ["Al", 0.4634, 0.9431, 0.36], ["O", 0.7643, 0.0006, 0.2843], ["Al", 0.7515, 0.8816, 0.5564], ["O", 0.9051, 0.5609, 0.7908], ["O", 0.8079, 0.6176, 0.4207], ["O", 0.8133, 0.3824, 0.6635], ["O", 0.893, 0.0356, 0.532], ["O", 0.5459, 0.6675, 0.2951], ["O", 0.6065, 0.4714, 0.9023], ["Al", 0.892, 0.1932, 0.5407], ["O", 0.8854, 0.6986, 0.8853], ["O", 0.0818, 0.3361, 0.6788], ["Ti", 0.5632, 0.205, 0.8059], ["O", 0.0621, 0.9502, 0.585], ["O", 0.4182, 0.5195, 0.8262], ["Al", 0.7337, 0.1272, 0.3092], ["O", 0.8978, 0.0514, 0.4243], ["Al", 0.6002, 0.7099, 0.7715], ["Ti", 0.3392, 0.1885, 0.3736], ["O", 0.0725, 0.5585, 0.2963], ["O", 0.7316, 0.849, 0.7296], ["O", 0.3018, 0.6512, 0.771], ["O", 0.1645, 0.7894, 0.492], ["Al", 0.5558, 0.4887, 0.8426], ["O", 0.2978, 0.6879, 0.8656], ["Al", 0.8919, 0.4031, 0.8072], ["O", 0.7811, 0.7323, 0.5503], ["O", 0.5188, 0.2199, 0.6314], ["O", 0.9056, 0.2905, 0.7576], ["O", 0.1401, 0.5268, 0.5078], ["O", 0.7691, 0.1876, 0.3788], ["Al", 0.6344, 0.2236, 0.3986], ["Ti", 0.4929, 0.6301, 0.4664], ["Al", 0.7323, 0.8991, 0.4054], ["O", 0.8037, 0.3034, 0.2877], ["Ti", 0.4462, 0.7406, 0.5836], ["Ti", 0.2003, 0.5109, 0.4436], ["O", 0.0756, 0.65, 0.6981], ["O", 0.2998, 0.0613, 0.3146], ["Al", 0.6886, 0.2995, 0.6115], ["Al", 0.6198, 0.4543, 0.4214], ["O", 0.0285, 0.3643, 0.2142], ["Al", 0.4725, 0.5862, 0.6656], ["O", 0.3445, 0.2792, 0.7066], ["O", 0.8727, 0.2638, 0.4818], ["O", 0.2923, 0.7549, 0.5752], ["O", 0.1974, 0.3496, 0.778], ["Al", 0.3302, 0.2929, 0.4847], ["O", 0.8046, 0.779, 0.2428], ["O", 0.7988, 0.5997, 0.3123], ["Al", 0.1878, 0.1194, 0.6885], ["O", 0.6893, 0.6423, 0.8092], ["Al", 0.9118, 0.901, 0.7289], ["O", 0.4818, 0.3331, 0.8032], ["Al", 0.4166, 0.2944, 0.6398], ["O", 0.8036, 0.8951, 0.6231], ["Al", 0.9102, 0.2183, 0.4205], ["Al", 0.7113, 0.8247, 0.2931], ["O", 0.5565, 0.2995, 0.2593], ["Al", 0.1026, 0.1195, 0.5663], ["O", 0.6834, 0.3337, 0.4545], ["O", 0.1936, 0.9697, 0.7037], ["Al", 0.041, 0.0309, 0.451], ["Al", 0.1862, 0.63, 0.3454], ["O", 0.9743, 0.6641, 0.5982], ["O", 0.4877, 0.5612, 0.731], ["O", 0.0699, 0.8191, 0.2642], ["Ti", 0.2555, 0.5358, 0.8212], ["O", 0.471, 0.0186, 0.8271], ["O", 0.6379, 0.3606, 0.3605], ["O", 0.368, 0.0276, 0.213], ["O", 0.6901, 0.7947, 0.4629], ["O", 0.5484, 0.0595, 0.3042], ["O", 0.3846, 0.6956, 0.4529], ["O", 0.0554, 0.4975, 0.6026], ["O", 0.9654, 0.8343, 0.7794], ["Ti", 0.7989, 0.3828, 0.5091], ["O", 0.4632, 0.0807, 0.397], ["O", 0.0267, 0.0899, 0.7216], ["Ti", 0.435, 0.5336, 0.3407], ["O", 0.2267, 0.1957, 0.6231], ["Al", 0.7676, 0.2365, 0.7086], ["O", 0.619, 0.2082, 0.7425], ["Al", 0.7222, 0.4132, 0.296], ["O", 0.5449, 0.5667, 0.3989], ["O", 0.3655, 0.3409, 0.3354], ["O", 0.0452, 0.8003, 0.3718], ["Al", 0.9566, 0.4367, 0.2538], ["H", 0.8494, 0.8535, 0.2175], ["H", 0.2696, 0.957, 0.2143], ["H", 0.5589, 0.3272, 0.2237], ["H", 0.9736, 0.2705, 0.2011], ["H", 0.7049, 0.5396, 0.9083], ["H", 0.6255, 0.9237, 0.803], ["H", 0.9741, 0.7331, 0.9024], ["H", 0.0542, 0.4976, 0.8747]]}, "structure_after_r2scan": {"lattice_angstrom": [[10.97, 0.0, 0.0], [-5.485, 9.5, 0.0], [0.0, 0.0, 25.872]], "sites_fractional": [["W", 0.2235, 0.7162, 0.0562], ["S", 0.8893, 0.3842, 0.9956], ["S", 0.8887, 0.3819, 0.1168], ["W", 0.3894, 0.0492, 0.0563], ["S", 0.056, 0.7159, 0.9962], ["S", 0.0574, 0.7172, 0.1175], ["W", 0.2226, 0.2162, 0.0561], ["S", 0.8887, 0.8822, 0.996], ["S", 0.8902, 0.8844, 0.1173], ["W", 0.3892, 0.5494, 0.0564], ["S", 0.056, 0.2164, 0.9954], ["S", 0.0559, 0.216, 0.1165], ["W", 0.5558, 0.8826, 0.056], ["S", 0.2228, 0.5492, 0.9955], ["S", 0.2223, 0.5492, 0.117], ["W", 0.556, 0.3829, 0.0568], ["S", 0.2226, 0.0492, 0.9955], ["S", 0.2227, 0.0499, 0.1166], ["W", 0.7226, 0.7168, 0.0573], ["S", 0.3901, 0.3831, 0.9959], ["S", 0.3886, 0.3825, 0.1173], ["W", 0.8892, 0.0498, 0.0561], ["S", 0.5565, 0.7155, 0.9957], ["S", 0.555, 0.7165, 0.1174], ["W", 0.7223, 0.2165, 0.056], ["S", 0.3894, 0.8828, 0.9953], ["S", 0.3898, 0.8824, 0.1166], ["W", 0.8899, 0.5498, 0.0573], ["S", 0.5557, 0.2171, 0.9956], ["S", 0.5559, 0.2156, 0.1171], ["W", 0.0561, 0.8832, 0.0565], ["S", 0.7243, 0.551, 0.9979], ["S", 0.7226, 0.5498, 0.118], ["W", 0.0558, 0.383, 0.0563], ["S", 0.7225, 0.0497, 0.9954], ["S", 0.7224, 0.0497, 0.1167], ["O", 0.7835, 0.8217, 0.3566], ["O", 0.698, 0.4201, 0.5643], ["Al", 0.1638, 0.8727, 0.3206], ["O", 0.3191, 0.5323, 0.6254], ["Al", 0.8547, 0.712, 0.3645], ["O", 0.4894, 0.6205, 0.5443], ["O", 0.6175, 0.528, 0.4868], ["O", 0.3167, 0.4381, 0.4705], ["O", 0.1042, 0.6062, 0.4107], ["Al", 0.8629, 0.6689, 0.8173], ["O", 0.075, 0.339, 0.4147], ["O", 0.5217, 0.7574, 0.6541], ["O", 0.9191, 0.5611, 0.4978], ["Al", 0.8954, 0.6795, 0.2557], ["Ti", 0.0303, 0.7056, 0.4442], ["O", 0.1555, 0.1365, 0.5007], ["Al", 0.7838, 0.7032, 0.4807], ["O", 0.92, 0.7828, 0.6829], ["O", 0.8443, 0.5078, 0.2348], ["Al", 0.4377, 0.1077, 0.2708], ["Al", 0.6885, 0.9048, 0.6717], ["Ti", 0.9111, 0.7888, 0.6121], ["O", 0.7315, 0.0765, 0.6768], ["O", 0.2857, 0.8134, 0.3402], ["O", 0.527, 0.4796, 0.6315], ["O", 0.4307, 0.2904, 0.4357], ["O", 0.4121, 0.3307, 0.5483], ["Ti", 0.1084, 0.6487, 0.5471], ["Ti", 0.1362, 0.3948, 0.6183], ["Ti", 0.3547, 0.8144, 0.8148], ["Al", 0.3691, 0.3752, 0.7612], ["O", 0.768, 0.2383, 0.5684], ["O", 0.2031, 0.8145, 0.7894], ["O", 0.7231, 0.288, 0.8363], ["Ti", 0.5717, 0.4959, 0.5579], ["O", 0.5816, 0.8983, 0.3828], ["Al", 0.96, 0.5366, 0.6497], ["Ti", 0.09, 0.7876, 0.7345], ["O", 0.2879, 0.5552, 0.3644], ["O", 0.0532, 0.2548, 0.5683], ["O", 0.9583, 0.8431, 0.4651], ["O", 0.0415, 0.4326, 0.8439], ["O", 0.5886, 0.8866, 0.5614], ["Al", 0.0401, 0.2512, 0.7395], ["O", 0.5452, 0.8164, 0.8029], ["O", 0.1661, 0.0889, 0.4018], ["Al", 0.458, 0.9401, 0.3613], ["O", 0.7573, 0.9952, 0.2862], ["Al", 0.7399, 0.8702, 0.5581], ["O", 0.8986, 0.5503, 0.7865], ["O", 0.7996, 0.6115, 0.4213], ["O", 0.8027, 0.3712, 0.6638], ["O", 0.8833, 0.0265, 0.5358], ["O", 0.5403, 0.6622, 0.2971], ["O", 0.5959, 0.442, 0.9001], ["Al", 0.881, 0.1845, 0.5421], ["O", 0.8827, 0.6757, 0.8837], ["O", 0.0713, 0.3244, 0.6783], ["Ti", 0.5561, 0.1952, 0.8053], ["O", 0.0486, 0.9375, 0.5848], ["O", 0.4172, 0.5167, 0.8262], ["Al", 0.7295, 0.1245, 0.3098], ["O", 0.8911, 0.0448, 0.426], ["Al", 0.5904, 0.6956, 0.7738], ["Ti", 0.335, 0.1818, 0.3748], ["O", 0.0643, 0.5553, 0.2993], ["O", 0.7228, 0.8366, 0.731], ["O", 0.2969, 0.6429, 0.7706], ["O", 0.1554, 0.7824, 0.4941], ["Al", 0.5481, 0.4748, 0.8422], ["O", 0.2917, 0.6794, 0.8649], ["Al", 0.8862, 0.3944, 0.8062], ["O", 0.7707, 0.7212, 0.5509], ["O", 0.5055, 0.2094, 0.6292], ["O", 0.8987, 0.2803, 0.7572], ["O", 0.1314, 0.5196, 0.5092], ["O", 0.7642, 0.1839, 0.3798], ["Al", 0.6291, 0.2195, 0.399], ["Ti", 0.4851, 0.6236, 0.4679], ["Al", 0.7246, 0.893, 0.4067], ["O", 0.7994, 0.3005, 0.2889], ["Ti", 0.4365, 0.7338, 0.5852], ["Ti", 0.1928, 0.5033, 0.4455], ["O", 0.073, 0.6424, 0.6967], ["O", 0.2955, 0.0563, 0.3153], ["Al", 0.6767, 0.2894, 0.612], ["Al", 0.6111, 0.4478, 0.422], ["O", 0.0332, 0.3662, 0.2181], ["Al", 0.4633, 0.5767, 0.6661], ["O", 0.3351, 0.2721, 0.703], ["O", 0.8639, 0.2555, 0.483], ["O", 0.2811, 0.7469, 0.5778], ["O", 0.1934, 0.3416, 0.7769], ["Al", 0.3233, 0.286, 0.4872], ["O", 0.799, 0.7759, 0.2435], ["O", 0.7917, 0.5962, 0.3129], ["Al", 0.1796, 0.109, 0.6875], ["O", 0.6833, 0.6286, 0.8094], ["Al", 0.904, 0.8905, 0.7303], ["O", 0.4719, 0.3221, 0.801], ["Al", 0.4028, 0.285, 0.6343], ["O", 0.7895, 0.8781, 0.6247], ["Al", 0.9034, 0.2117, 0.4217], ["Al", 0.7056, 0.8194, 0.294], ["O", 0.5525, 0.2969, 0.2602], ["Al", 0.0852, 0.1063, 0.5657], ["O", 0.6766, 0.3284, 0.4551], ["O", 0.1845, 0.9593, 0.7037], ["Al", 0.036, 0.0238, 0.4504], ["Al", 0.1815, 0.626, 0.3472], ["O", 0.9641, 0.6532, 0.5992], ["O", 0.4803, 0.5514, 0.731], ["O", 0.0629, 0.8154, 0.2659], ["Ti", 0.2516, 0.528, 0.8216], ["O", 0.4645, 0.0098, 0.8263], ["O", 0.6317, 0.3567, 0.3614], ["O", 0.371, 0.0276, 0.2133], ["O", 0.6825, 0.7884, 0.4644], ["O", 0.5443, 0.0579, 0.3063], ["O", 0.3764, 0.6891, 0.4548], ["O", 0.0439, 0.4864, 0.6027], ["O", 0.9598, 0.8243, 0.7801], ["Ti", 0.7913, 0.3757, 0.5099], ["O", 0.4567, 0.0781, 0.3979], ["O", 0.019, 0.0795, 0.7215], ["Ti", 0.4273, 0.5264, 0.3416], ["O", 0.2115, 0.1818, 0.6214], ["Al", 0.76, 0.2254, 0.7089], ["O", 0.61, 0.1964, 0.7416], ["Al", 0.7179, 0.4105, 0.2962], ["O", 0.5353, 0.5598, 0.4002], ["O", 0.3617, 0.3348, 0.337], ["O", 0.0395, 0.7946, 0.3732], ["Al", 0.9533, 0.4345, 0.2553], ["H", 0.8444, 0.8512, 0.2184], ["H", 0.2725, 0.9579, 0.212], ["H", 0.5532, 0.3225, 0.2244], ["H", 0.9849, 0.273, 0.2041], ["H", 0.6937, 0.5062, 0.9083], ["H", 0.6213, 0.9118, 0.8063], ["H", 0.972, 0.7138, 0.9007], ["H", 0.0444, 0.4804, 0.8757]]}, "definitions": "The barrier for holes is the channel's valence edge less the insulator's, and that for electrons is the insulator's conduction edge less the channel's. By our own rule, the glass's valence edge passes over one filled level for every 20 anions, which in oxides usually puts it 0.2 to 0.7 eV under the highest, and with nitrogen can put it further. Its conduction edge passes over up to as many empty levels that are spread over fewer than ten atoms.", "run_times": ["r²SCAN and HSE06 on the channel in our DFT code, 2 runs (3 to 12 atoms): 22 to 28 s each on 16 vCPUs (AMD EPYC, Intel Xeon).", "melt, quench and vibrations of the glass with PET-MAD, 6 runs (114 atoms): 2,612 to 3,048 s each on 4 vCPUs (AMD EPYC).", "r²SCAN relaxation of the glass in our DFT code, 6 runs (114 atoms): 104 to 600 s each on 16 vCPUs (AMD EPYC, Intel Xeon).", "levels of the glass in our DFT code, once with HSE06 and twice with dielectric-dependent PBE0, 6 runs (114 atoms): 201 to 953 s each on 16 vCPUs (AMD EPYC).", "melt and quench of the film with PET-MAD, 16 runs (142 atoms): 2,264 to 2,552 s each on 4 vCPUs (AMD EPYC).", "relaxation of the sheet on the film with PET-MAD and D3, 16 runs (178 atoms): 269 to 775 s each on 4 vCPUs (AMD EPYC, Intel Xeon).", "r²SCAN+rVV10 relaxation of the stack in our DFT code, 16 runs (178 atoms): 60 to 148 s each on 16 vCPUs (AMD EPYC, Intel Xeon)."]}